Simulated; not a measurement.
{"formula": "Sr2Co(PO4)2", "space_group": "P2_1/c", "property": "surface energy and band edges", "of": {"face": "(1 0 -1)", "terminations": ["Co, with Sr at 0.12 Å beneath it as cut", "Sr, with O at 0.11 Å beneath it as cut"]}, "method": {"name": "r²SCAN+U (U = 2.3 eV on Co) on a slab", "program": "dft"}, "notes": ["The cut breaks 10.1 Sr–O (2.50 to 2.79 Å) and 5.0 Co–O (2.03 to 2.31 Å) bonds per nm², for the two new faces together.", "The slab's two sides differ, so its energy and stress are their means, and any pair of numbers is in the order of the terminations.", "With a U, the d or f electrons at a face may have several states, and no other was sought.", "The slab is bare and stoichiometric. A learned potential (PET-OMat) chose its cut.", "The remaining notes are on the crystal's structure and ground state.", "In our tests on oxides, the gap in r²SCAN with a U missed measured ones by 0.5 eV on average, and was about as often too wide as too narrow.", "r²SCAN+U can choose the wrong magnetic order, or give one to a crystal that really has none."], "caution": "Some of these results are doubtful; see the notes after them.", "values": {"mean_surface_energy_J_per_m2": null, "ionisation_energy_eV": null, "electron_affinity_eV": null}, "structure": {"cell": {"a": 11.716, "b": 10.018, "c": 9.068, "beta": 97.35}, "sites": [["Sr", "4e", 0.1515, 0.1497, 0.6677], ["Sr", "4e", 0.1896, 0.728, 0.3376], ["Sr", "4e", 0.4946, 0.6139, 0.6965], ["Co", "2a", 0, 0, 0], ["Co", "4e", 0.3239, 0.1092, 0.3734], ["P", "4e", 0.0417, 0.0699, 0.2928], ["P", "4e", 0.2868, 0.0729, 0.9903], ["P", "4e", 0.3737, 0.6032, 0.0645], ["O", "4e", 0.0207, 0.1549, 0.1452], ["O", "4e", 0.0576, 0.575, 0.7393], ["O", "4e", 0.0657, 0.5843, 0.1296], ["O", "4e", 0.1485, 0.124, 0.3898], ["O", "4e", 0.165, 0.0199, 0.9318], ["O", "4e", 0.2951, 0.7106, 0.1154], ["O", "4e", 0.2918, 0.1281, 0.1478], ["O", "4e", 0.3161, 0.1864, 0.8848], ["O", "4e", 0.3412, 0.0414, 0.6041], ["O", "4e", 0.3605, 0.6043, 0.8913], ["O", "4e", 0.3735, 0.5389, 0.4723], ["O", "4e", 0.5022, 0.132, 0.3637]], "relaxed_in": "r²SCAN+U (U = 2.3 eV on Co)", "starting_structure": "a measured one from the Crystallography Open Database", "slab": {"atoms": 234, "thickness_A": 22.8, "surface_cell": {"a": 10.02, "b": 13.87, "gamma": 90.0}}}, "ground_state": {"method": "r²SCAN+U", "program": "dft", "energy_above_hull_meV_per_atom": 0, "magnetic_order": "ferrimagnetic", "kind_of_order_is_decided_in_this_method": false}, "notes_on_the_results": {"notes": ["As cut, the slab has an electric field inside, from a polar cut or from charge that passes between its sides, and it wasn't relaxed. Another termination of this face needn't have one. Such a field tilts a slab's levels, and makes its energy depend on its thickness. So its figures are unreliable, and none is given as a value.", "The remaining notes are on the crystal's structure and ground state.", "The magnetic order is undecided, since the lowest states are too close to rank with confidence."], "on_the_method": {"known_error": "None applies, since it gives no value."}}, "run_times": {"this_property": ["The learned potential PET-OMat, first guess at the structure, which DFT may not use (78 atoms): 17 s on 4 vCPUs (AMD EPYC).", "The learned potential PET-OMat, screening and relaxations of candidate slabs, 5 runs: from 9 s (at most 96 atoms) to 25 min (at most 200 atoms, 9 faces) on 16 vCPUs (AMD EPYC), summing to 42 min.", "r²SCAN+U relaxation in a fixed cell, 10 runs (spin-polarised): from 2.1 min (78 atoms, 4 k-points, cell with vacuum, 7 steps) to 18 min (156 atoms, 4 k-points, cell with vacuum, 17 steps) on 16 vCPUs, summing to 71 min.", "r²SCAN+U relaxation in a fixed cell (234 atoms, 4 k-points, spin-polarised, cell with vacuum, 14 steps): 25 min on 32 vCPUs (Intel Xeon).", "r²SCAN+U single point, 17 runs (spin-polarised): from 48 s (78 atoms, 4 k-points, cell with vacuum) to 14 min (234 atoms, 4 k-points, cell with vacuum) on 16 vCPUs, summing to 75 min.", "r²SCAN+U single point (234 atoms, 24 k-points, spin-polarised, cell with vacuum): 44 min on 32 vCPUs (AMD EPYC).", "r²SCAN+U single point with band energies, 6 runs (spin-polarised): from 29 s (78 atoms, 6 k-points, bands at 1 k-point) to 28 min (234 atoms, 6 k-points, bands at 14 k-points, cell with vacuum) on 16 vCPUs, summing to 69 min.", "HSE06 single point with band energies (78 atoms, 4 k-points, bands at 4 k-points, spin-polarised): 3.0 min on 32 vCPUs (AMD EPYC).", "HSE06 single point, 3 runs (4 k-points, spin-polarised, cell with vacuum): from 2.2 h (78 atoms) to 11 h (156 atoms) on 32 vCPUs, summing to 16 h.", "Together these used 609 vCPU-hours.", "These runs were for 5 cuts of its faces together."]}}